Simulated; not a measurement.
{"formula": "Y3Au2Si3", "space_group": "Cmcm", "property": "a calculation that gave no result", "of": {"calculation": "magnetocrystalline anisotropy", "settings": {"functional": "r2SCAN", "self-consistent": false}}, "method": {"name": "magnetocrystalline anisotropy, for the crystal as relaxed in r²SCAN", "program": "dft"}, "notes": ["The remaining notes are on the crystal's structure and ground state.", "r²SCAN can give a metal moments that are too large, or that the real one lacks, and can choose the wrong order."], "caution": "The crystal's structure or ground state is in some doubt; see the notes after the results.", "structure": {"cell": {"a": 4.272, "b": 10.645, "c": 14.199}, "sites": [["Y", "4c", 0, 0.1312, 0.25], ["Y", "8f", 0, 0.416, 0.1152], ["Au", "8f", 0, 0.2931, 0.5948], ["Si", "4c", 0, 0.8413, 0.25], ["Si", "8f", 0, 0.1006, 0.0398]], "relaxed_in": "r²SCAN", "starting_structure": "a calculated one from the Alexandria database"}, "ground_state": {"method": "r²SCAN", "program": "dft", "energy_above_hull_meV_per_atom": 52, "magnetic_order": "ferromagnetic", "kind_of_order_is_decided_in_this_method": false}, "notes_on_the_results": {"notes": ["The anisotropy is not settled, since the spins' response to spin–orbit coupling could not be solved.", "The remaining notes are on the crystal's structure and ground state.", "The magnetic order is undecided, since the lowest states are too close to rank with confidence."]}, "run_times": {"this_calculation": ["r²SCAN single point with force-theorem magnetic anisotropy, stopped by an error (16 atoms, 180 k-points, spin-polarised): 71 s on 16 vCPUs (AMD EPYC)."]}}